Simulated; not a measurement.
{"formula": "C2H8BiGeNS4", "space_group": "P2_1", "property": "band gap", "method": {"name": "HSE06, without phonons or spin–orbit coupling, but for the values that name the coupling", "program": "dft", "known_error": "In our tests on 56 compounds of Tl, Pb or Bi, HSE06 without spin–orbit coupling missed the measured gap by 0.5 eV on average, and was usually too wide."}, "notes": ["HSE06's band edges were sought on its k-mesh, at points where the ground state's bands lie at or near their edges, and where its own levels pointed to a narrower gap. So a place that symmetry doesn't fix is usually taken from those bands, and is only rough.", "The change that spin–orbit coupling makes to the gap is from HSE06 made self-consistent with it.", "In our tests on 16 gaps under 4 eV, HSE06 with the coupling was 0.2 eV narrower than measured on average, and it can be 1 eV narrower in an ionic crystal.", "Coordinates of k are in the reciprocal axes of the conventional cell."], "values": {"band_gap_eV": 2.84, "gap_type": "indirect", "valence_top_at": "near k = (0.24, 0.18, 0.38)", "conduction_bottom_at": "zone-boundary point k = (0.5, 0, −0.5)", "least_direct_gap_eV": 3.0, "least_direct_gap_at": "near k = (0.42, 0.13, −0.58)", "band_gap_with_spin_orbit_eV": 2.39, "least_direct_gap_with_spin_orbit_eV": 2.49}, "structure": {"cell": {"a": 6.663, "b": 6.853, "c": 10.616, "beta": 106.26}, "sites": [["N", "2a", 0.1873, -0.0084, 0.3591], ["H", "2a", -0.0143, 0.1968, 0.4054], ["H", "2a", 0.033, 0.4556, 0.5349], ["H", "2a", 0.1404, 0.5113, 0.7052], ["H", "2a", 0.1743, 0.8492, 0.3222], ["H", "2a", 0.2176, 0.0811, 0.2882], ["H", "2a", 0.3656, 0.1456, 0.5241], ["H", "2a", 0.3506, 0.8899, 0.5471], ["H", "2a", 0.5104, -0.0158, 0.4507], ["Bi", "2a", 0.2644, 0.0789, 0.958], ["Ge", "2a", 0.2843, 0.5006, 0.1564], ["C", "2a", 0.0152, 0.5421, 0.617], ["C", "2a", 0.3664, 1.0033, 0.4786], ["S", "2a", 0.073, 0.5396, 0.2798], ["S", "2a", 0.0939, 0.4411, 0.9493], ["S", "2a", 0.4827, 0.2393, 0.1978], ["S", "2a", 0.4888, 0.7587, 0.1698]], "relaxed_in": "r²SCAN+rVV10", "starting_structure": "a calculated one from the Materials Project"}, "ground_state": {"method": "r²SCAN+rVV10", "program": "dft", "energy_above_hull_meV_per_atom": 24, "band_gap_eV": 2.35, "band_gap_with_spin_orbit_eV": 1.94, "magnetic_order": "none"}, "run_times": {"this_property": ["HSE06 single point with band energies, 2 runs (34 atoms): 49 s (12 k-points, bands at 5 k-points) and 73 s (24 k-points, bands at 7 k-points) on 16 vCPUs (AMD EPYC).", "HSE06+SOC single point with band energies (34 atoms, 12 k-points, bands at 5 k-points): 3.9 min on 32 vCPUs (AMD EPYC).", "Together these used 2.6 vCPU-hours."]}}